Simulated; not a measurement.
{"formula": "ScRh", "space_group": "Pm-3m", "property": "relaxed structure and ground state", "method": {"name": "optB86b-vdW", "program": "VASP 6.6.1", "in_general": "The crystal is relaxed with density functional theory in VASP, a plane-wave PAW code, using optB86b-vdW, a nonlocal van der Waals functional, with spin. DFT starts from a learned potential's guess (PET-MAD or PET-OMat) where that lies near the starting structure, and from the starting structure too where the guess goes far. A few collinear magnetic orders are tried wherever a moment survives, and the relaxation keeps the starting symmetry unless such an order lowers it. All this is at 0 K, for perfectly ordered crystals, without zero-point energy, spin–orbit coupling or a Hubbard U. VASP gives the energies, forces and stresses, and our own optimiser moves the atoms and the cell, with the stress corrected for the finite cutoff."}, "values": {"volume_Å3_per_atom": 16.41, "density_g_per_cm3": 7.48, "formation_energy_eV_per_atom": -1.038, "band_gap_eV": 0.0, "magnetic_order": "none"}, "structure": {"cell": {"a": 3.202}, "sites": [["Sc", "1a", 0, 0, 0], ["Rh", "1b", 0.5, 0.5, 0.5]], "relaxed_in": "optB86b-vdW", "starting_structure": "a measured one from the Crystallography Open Database", "before_relaxation": {"space_group": "Pm-3m", "cell": {"a": 3.204}, "sites": [["Sc", "1a", 0, 0, 0], ["Rh", "1b", 0.5, 0.5, 0.5]]}}, "measured": ["Measured at an unlisted temperature: a = 3.204 Å (Dwight et al., Acta Crystallographica 18, 835, 1965; COD 2310892). The relaxed volume is 0.2% smaller."], "notes_on_the_results": {"notes": ["Relaxed ScRh: space group Pm-3m, 2 atoms in the primitive cell, 16.41 Å³ per atom, 7.48 g/cm³", "Neighbours: Sc has 8 Rh at 2.77 Å and 6 Sc at 3.20 Å. Rh has 8 Sc at 2.77 Å and 6 Rh at 3.20 Å.", "Formation energy: −1.038 eV per atom, from hcp Sc (space group P6_3/mmc) and fcc Rh (space group Fm-3m).", "Magnetism: no moments. No lower state came from starting with parallel spins.", "Band gap (optB86b-vdW): none, so it is a metal. The density of states at the Fermi level, averaged over about 0.1 eV, is 0.31 per eV per atom."]}, "run_times": {"this_calculation": ["VASP, optB86b-vdW single point, 3 runs (2 atoms, light settings): from 11 s (1,372 k-points) to 18 s (1,372 k-points, spin-polarised) on 16 vCPUs, summing to 41 s.", "The learned potential PET-OMat, finite-difference Hessian to precondition DFT's relaxation, 2 runs (2 atoms): 10 s each on 4 vCPUs (AMD EPYC).", "VASP, optB86b-vdW relaxation, 2 runs (2 atoms): 50 s (1,372 k-points, 2 steps) and 54 s (3,456 k-points, 3 steps) on 16 vCPUs.", "VASP, optB86b-vdW single point with band energies (2 atoms, 1,372 k-points, bands at 140 k-points): 29 s on 16 vCPUs (Intel Xeon).", "Together these used 48 vCPU-minutes."]}}